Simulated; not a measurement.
{"formula": "BiNbO4", "space_group": "P-1", "property": "refractive index and optical absorption", "method": {"name": "r²SCAN by independent particles, moved to HSE06's gap, without excitons, local fields, phonons or spin–orbit coupling", "program": "dft", "known_error": "In our tests on 54 crystals with direct gaps over 1.2 eV, it missed the refractive index measured below the gap by 3% on average, while Abbe numbers were about a quarter too high, and absorption near the edge was often only half the measured."}, "notes": ["If p, d or f levels of Bi form a band edge, spin–orbit coupling mixes them, which can brighten a weak or forbidden transition, though not one that parity forbids, and can shrink the spread between polarisations.", "The onsets share the error of HSE06's gap. In our tests on 25 oxides of early transition metals to which it gave 2 to 4 eV, HSE06 missed the measured gap, mostly an edge of absorption, by 0.4 eV on average, and was usually too wide.", "The remaining notes are on the crystal's structure and ground state.", "A real form can lie above another if it is made at high pressure or temperature. DFT can also misrank two forms, as r²SCAN puts rutile above anatase, and hcp Co above bcc.", "With spin–orbit coupling a gap in r²SCAN is usually too narrow, so it needn't be nearer the real one than the gap without."], "caution": "Some of these results are doubtful; see the notes after them.", "structure": {"cell": {"a": 5.543, "b": 7.651, "c": 7.973, "alpha": 77.78, "beta": 89.75, "gamma": 92.86}, "sites": [["Bi", "2i", 0.2167, 0.1667, 0.1263], ["Bi", "2i", 0.2652, 0.122, 0.6281], ["Nb", "2i", 0.255, 0.6747, 0.1779], ["Nb", "2i", 0.2768, 0.6554, 0.6783], ["O", "2i", 0.0387, 0.8443, 0.6472], ["O", "2i", 0.0625, 0.4534, 0.7177], ["O", "2i", 0.0585, 0.894, 0.1765], ["O", "2i", 0.2009, 0.6705, 0.9515], ["O", "2i", 0.3434, 0.6807, 0.4473], ["O", "2i", 0.421, 0.4481, 0.2285], ["O", "2i", 0.46, 0.17, 0.8612], ["O", "2i", 0.4941, 0.1039, 0.322]], "relaxed_in": "r²SCAN", "starting_structure": "a measured one from the Crystallography Open Database"}, "values": {"refractive_index_at_long_wavelengths": 2.33, "electronic_permittivity": 5.45, "refractive_index_at_589_nm": 2.42, "refractive_index_at_589_nm_by_polarisation": {"at 33° from b": 2.4, "at 43° from c": 2.4, "at 23° from a": 2.47}, "birefringence_at_long_wavelengths": 0.068, "birefringence_at_589_nm": 0.074, "abbe_number": 21, "onset_of_direct_absorption_at_1_per_μm_eV": 4.03, "onset_above_band_gap_eV": 0.18, "onset_of_direct_absorption_at_10_per_μm_eV": 4.4, "direct_absorption_at_589_nm_per_μm": 0, "efficiency_of_an_ideal_solar_cell_0.5_μm_thick_by_direct_absorption_percent": 0.0}, "measured": ["The measured optical gap is 3.36 eV, at an unstated temperature, by diffuse reflectance, on a polycrystal, taken here to be of the form with space group P-1 (Hossain et al., 2023).", "A measured optical gap includes the effect of vibrations, which usually narrow it, by as much as 1 eV in the widest gaps. The exciton's binding lowers it too, and only some calculations include that. It can lie above a calculated one where the gap is indirect or forbidden, or where it is read from a Tauc plot, which depends on the kind of transition that is assumed."], "ground_state": {"method": "r²SCAN", "program": "dft", "energy_above_hull_meV_per_atom": 8, "magnetic_order": "none"}, "notes_on_the_results": {"notes": ["Every transition is moved up by 0.78 eV, which makes the least direct gap 3.85 eV, as in HSE06. That is also its band gap.", "The transition across r²SCAN's least direct gap, at Γ, is forbidden or nearly so: its Kane energy 2|p|²/m is under 0.01 eV. The first transition at that point whose mean Kane energy is 1 eV or more lies 0.57 eV higher.", "Some polarisation reaches 1 per μm at 3.99 eV, and at 4.19 eV all of them do, a spread of 0.20 eV.", "Up to 11 eV, the mean ε₂, smoothed, has a peak of 9.7 at 6.2 eV.", "Spin–orbit coupling, which is left out, narrows the least direct gap by 0.15 eV, and may move the onsets by as much.", "The remaining notes are on the crystal's structure and ground state.", "The crystal lies 8 meV per atom above another structure of this formula, a measured one (COD 1532718) in space group Pnna.", "Without spin–orbit coupling, a wide gap in r²SCAN of an oxide of Bi is typically within about 10% of the measured edge of absorption."]}, "run_times": {"this_property": ["HSE06 single point with band energies (24 atoms, 18 k-points, bands at 1 k-point): 2.6 min on 16 vCPUs (Intel Xeon).", "r²SCAN single point with independent-particle optics, 2 runs (24 atoms, 54 k-points): 18 s (1 k-point for the optics, 58 empty bands) and 4.7 min (92 empty bands) on 16 vCPUs (Intel Xeon).", "Together these used 2.0 vCPU-hours."]}}